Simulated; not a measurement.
{"formula": "SnMo(PO4)2", "space_group": "C2/m", "property": "a calculation that gave no result", "of": {"calculation": "magnetocrystalline anisotropy", "settings": {"functional": "r2SCAN", "self-consistent": false}}, "method": {"name": "magnetocrystalline anisotropy, for the crystal as relaxed in r²SCAN+U (U = 2.7 eV on Mo)", "program": "dft"}, "notes": ["The remaining notes are on the crystal's structure and ground state.", "The gap in r²SCAN+U may be too narrow, but a U on Mo or W can also open a gap in a crystal that is really a metal.", "r²SCAN+U can choose the wrong magnetic order, or give one to a crystal that really has none."], "structure": {"cell": {"a": 8.051, "b": 5.332, "c": 7.435, "beta": 92.46}, "sites": [["Sn", "2a", 0, 0, 0], ["Mo", "2c", 0, 0, 0.5], ["P", "4i", 0.3646, 0, 0.7215], ["O", "4i", 0.2396, 0, 0.5574], ["O", "4i", 0.2905, 0, 0.9039], ["O", "8j", 0.0264, 0.2616, 0.2984]], "relaxed_in": "r²SCAN+U (U = 2.7 eV on Mo)", "starting_structure": "a calculated one from the Alexandria database"}, "ground_state": {"method": "r²SCAN+U", "program": "dft", "energy_above_hull_meV_per_atom": 92, "magnetic_order": "antiferromagnetic"}, "notes_on_the_results": {"notes": ["The anisotropy is not settled, since second variation couldn't be solved, and self-consistent runs alone aren't made for an order of so low a symmetry. The finest k-mesh has 54 points, with a smearing of 0.05 eV."]}, "run_times": {"this_calculation": ["r²SCAN single point with force-theorem magnetic anisotropy, stopped by an error (24 atoms, 45 k-points, spin-polarised): 53 s on 16 vCPUs (AMD EPYC).", "r²SCAN single point, 2 runs (24 atoms, spin-polarised): 23 s (45 k-points) and 65 s (54 k-points) on 16 vCPUs.", "pymatgen, Ewald sums of magnetic dipoles: 2 s on 4 vCPUs (AMD EPYC).", "Together these used 38 vCPU-minutes."]}}